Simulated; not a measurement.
{"formula": "LaBi5O9", "space_group": "Cm", "property": "Seebeck coefficient against doping and temperature", "of": {"carriers": "electrons"}, "method": {"name": "Boltzmann equation at a constant relaxation time, on HSE06's bands with spin–orbit coupling, as our own script fitted them to its levels and r²SCAN's", "program": "The DFT code and BoltzTraP2 26.3.1", "known_error": "In our only tests with gaps over 1 eV in r²SCAN, on three oxides and TiCoSb, whose gaps reach 2.2 eV, it fell short of all 14 measured coefficients, typically by a third. Our checks add no k-points between the lines that a note describes, so a value can occasionally be off by several times what they show, above all where many bands cross near an edge, as in a supercell."}, "notes": ["Each mass is that of one parabolic band with as many electrons and the same conductivity or Seebeck coefficient.", "While one sign of carrier conducts, the coefficient depends on how the relaxation time changes with energy, and not on its length. The second set of values has scattering in proportion to the density of states, which in doped crystals missed measurements by more, nearly always falling short, and sometimes had the wrong sign.", "The highest power factor is sought among the dopings of 10¹⁷ to 10²¹ per cm³ that give the coefficient the carriers' own sign, and leave the Fermi level within 0.5 eV of the gap.", "Doping only moves the Fermi level in the static crystal's bands, which is crude at 10²¹ per cm³. Phonon drag and polarons are left out, and whether the crystal can be so doped or so heated isn't calculated.", "The remaining notes are on the crystal's structure and ground state.", "The gap in r²SCAN is typically 20 to 30% too narrow, by our tests."], "caution": "Some of these results are doubtful; see the notes after them.", "values": {"net_doping_per_cm3": [1e+18, 1e+19, 1e+20, 1e+21], "seebeck_coefficient_microvolt_per_K": {"300 K": [-556, -358, -170, -40], "600 K": [-632, -434, -238, -75], "900 K": [-675, -477, -280, -101]}, "seebeck_coefficient_with_scattering_by_density_of_states_microvolt_per_K": {"300 K": [-516, -321, -149, -11], "600 K": [-604, -407, -214, -33], "900 K": [-641, -443, -246, -55]}, "seebeck_coefficient_by_axis_microvolt_per_K": {"best conducting": {"300 K": [-558, -361, -172, -35], "600 K": [-631, -433, -236, -68], "900 K": [-671, -473, -275, -104]}, "second": {"300 K": [-561, -364, -174, -40], "600 K": [-635, -437, -240, -77], "900 K": [-678, -480, -283, -92]}, "third": {"300 K": [-479, -282, -98, -113], "600 K": [-591, -394, -216, -145], "900 K": [-694, -497, -312, -159]}}, "conductivity_over_relaxation_time_1e18_per_ohm_m_s": {"300 K": [0.02, 0.2, 2.0, 20], "600 K": [0.02, 0.2, 2.0, 19], "900 K": [0.02, 0.2, 2.0, 18]}, "conductivity_over_relaxation_time_by_axis_1e18_per_ohm_m_s": {"best conducting": {"300 K": [0.031, 0.31, 3.1, 29], "600 K": [0.031, 0.31, 3.1, 28], "900 K": [0.03, 0.3, 2.9, 26]}, "second": {"300 K": [0.027, 0.27, 2.8, 28], "600 K": [0.028, 0.28, 2.8, 27], "900 K": [0.028, 0.28, 2.8, 26]}, "third": {"300 K": [0.003, 0.029, 0.19, 1.6], "600 K": [0.0018, 0.017, 0.15, 1.9], "900 K": [0.0016, 0.016, 0.16, 2.0]}}, "fermi_level_above_the_conduction_band_bottom_eV": {"300 K": [-0.1, -0.04, 0.03, 0.25], "600 K": [-0.26, -0.13, 0.0, 0.24], "900 K": [-0.43, -0.25, -0.06, 0.22]}, "conductivity_mass_in_electron_masses": {"300 K": [1.4, 1.4, 1.4, 1.4], "600 K": [1.4, 1.4, 1.4, 1.5], "900 K": [1.4, 1.4, 1.4, 1.6]}, "seebeck_mass_in_electron_masses": {"300 K": [1.6, 1.6, 1.6, 1.3], "600 K": [1.5, 1.5, 1.4, 1.3], "900 K": [1.4, 1.4, 1.3, 1.2]}, "highest_power_factor_over_relaxation_time_1e10_W_per_m_K2_s": {"300 K": 6.0, "600 K": 13, "900 K": 21}, "doping_at_that_power_factor_per_cm3": {"300 K": 1e+20, "600 K": 3e+20, "900 K": 4e+20}, "seebeck_coefficient_at_that_power_factor_microvolt_per_K": {"300 K": -150, "600 K": -154, "900 K": -158}, "gap_of_these_bands_eV": 2.22}, "structure": {"cell": {"a": 18.819, "b": 3.968, "c": 6.908, "beta": 97.45}, "sites": [["La", "2a", 0, 0, 0], ["Bi", "2a", 0.1577, 0, 0.3979], ["Bi", "2a", 0.3307, 0, 0.0764], ["Bi", "2a", 0.4778, 0, 0.4919], ["Bi", "2a", 0.6626, 0, 0.8857], ["Bi", "2a", 0.8267, 0, 0.6267], ["O", "2a", 0.0484, 0, 0.3526], ["O", "2a", 0.1464, 0, 0.055], ["O", "2a", 0.2764, 0, 0.7711], ["O", "2a", 0.3619, 0, 0.4539], ["O", "2a", 0.4463, 0, 0.1402], ["O", "2a", 0.5516, 0, 0.8506], ["O", "2a", 0.6541, 0, 0.557], ["O", "2a", 0.8605, 0, 0.9573], ["O", "2a", 0.9445, 0, 0.6534]], "relaxed_in": "r²SCAN", "starting_structure": "a calculated one from the Materials Project"}, "ground_state": {"method": "r²SCAN", "program": "dft", "energy_above_hull_meV_per_atom": 77, "magnetic_order": "none"}, "notes_on_the_results": {"notes": ["The bands are r²SCAN's, corrected by a fit to HSE06's own levels at 39 k-points. Near the edges the fit misses a point that is left out of it by about 2 meV, on average.", "The bands have a gap of 2.22 eV, against a gap of 1.61 eV in r²SCAN with spin–orbit coupling. HSE06 places f bands only roughly, so these results would be unreliable if the narrow f bands of La lay near a band edge, which this calculation doesn't tell.", "Within 0.3 eV of their bottom, the conduction bands have minima at a point near k = (1, 0.48, −0.5) (2 valleys, in one spin–orbit branch), at the zone-boundary point k = (0.5, 0.5, −0.5) (2 valleys, in one spin–orbit branch, 0.03 eV higher), at a point near k = (0.27, 0, −0.03) (2 valleys, in one spin–orbit branch, 0.22 eV higher) and at Γ (one valley, in one spin–orbit branch, 0.24 eV higher). Here k is in the reciprocal axes of the conventional cell. Valleys with a barrier of under 15 meV between them count as one. Where the coupling parts the spins, a valley that is named for a point may lie beside it. Where two bands cross, the interpolation can make the crossing look like a valley.", "The sums count the calculated bands' states within 1.2 eV of the band edges, with BoltzTraP2's limit on the Fermi function's argument (fd._FD_XMAX) set to 60. For the second set, our script finds the mean squared velocity at each energy in bins of 0.005 meV, on up to eight randomly shifted k-meshes.", "BoltzTraP2 interpolated the bands from 737 k-points that symmetry leaves distinct, and misses further points near the edges by about 1 meV. The crystal's lattice planes lie up to 9.3 Å apart, so each k-point near a band edge was put on a line of 16 across the zone, at right angles to those planes. As a check, the sums were repeated with lines of half as many, and with a Fourier series that is smoother from one line to the next, each time with other random shifts. That changes the given tables of Seebeck coefficients and conductivities by 3% or less, with a coefficient's size taken as at least 86 μV/K and at most 500.", "The values without an axis are for grains of all orientations side by side. In so low a symmetry the axes are the conductivity's principal ones, which are found anew at each doping and temperature. It can conduct under 5% as well along the third as it does at best, so the coefficient there is of little use.", "The remaining notes are on the crystal's structure and ground state.", "The crystal's relaxation moved far from the starting structure."]}, "run_times": {"this_property": ["r²SCAN+SOC single point with band energies, 5 runs (15 atoms, 36 k-points): from 16 s (bands at 7 k-points) to 45 s (bands at 60 k-points) on 16 vCPUs (AMD EPYC), summing to 2.6 min.", "Gaussian-process model of a hybrid's correction to the bands, 3 runs: 1 to 2 s each on 4 vCPUs, summing to 5 s.", "HSE06+SOC single point with band energies, 3 runs (15 atoms, 25 k-points, light settings): from 3.5 min (bands at 9 k-points) to 3.6 min (bands at 12 k-points) on 16 vCPUs (AMD EPYC), summing to 11 min.", "r²SCAN+SOC single point with band energies, 6 runs (15 atoms, 36 k-points): from 66 s (bands at 99 k-points) to 3.0 min (bands at 100 k-points) on 16 vCPUs (Intel Xeon), summing to 15 min.", "BoltzTraP2, band interpolation and Boltzmann transport, 3 runs (15 atoms, 12 bands): from 17 s (376 irreducible k-points) to 20 s (737 irreducible k-points) on 4 vCPUs (AMD EPYC), summing to 56 s.", "BoltzTraP2, band interpolation and search for valleys (15 atoms, 12 bands, 146 irreducible k-points): 5 s on 4 vCPUs (AMD EPYC).", "Together these used 7.5 vCPU-hours."]}}